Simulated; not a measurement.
{"formula": "Zr2NbRu5B2", "space_group": "P4/mbm", "property": "electric field gradients and quadrupole couplings", "method": {"name": "r²SCAN", "program": "dft", "known_error": "In our tests on 74 crystals, 83 quadrupole couplings of various elements lay typically 10% from the measured ones, and within 25% four times in five, though small ones can be far off."}, "notes": ["The gradients are for atoms at rest. Vzz is the tensor's principal value of largest size. A coupling is the size of eQVzz/h, for the isotope's tabulated quadrupole moment Q (Stone, IAEA, INDC(NDS)-0833, 2021). A site's number counts its element's sites in the structure's order."], "caution": "Some of these results are doubtful; see the notes after them.", "structure": {"cell": {"a": 9.442, "c": 3.097}, "sites": [["Zr", "4g", 0.1753, 0.6753, 0], ["Nb", "2a", 0, 0, 0], ["Ru", "2c", 0, 0.5, 0.5], ["Ru", "8j", 0.0709, 0.2179, 0.5], ["B", "4g", 0.3786, 0.8786, 0]], "relaxed_in": "r²SCAN", "starting_structure": "a calculated one from the Alexandria database"}, "values": {"sites": {"Zr": {"Vzz_1e21_V_per_m2": 4.43, "asymmetry": 0.47, "isotope": "91Zr", "quadrupole_coupling_size_MHz": 18.8, "highest_NQR_line_MHz": 5.43}, "Nb": {"Vzz_1e21_V_per_m2": -0.96, "asymmetry": 0.0, "isotope": "93Nb", "quadrupole_coupling_size_MHz": 7.45, "highest_NQR_line_MHz": 1.24}, "Ru1": {"Vzz_1e21_V_per_m2": -8.13, "asymmetry": 0.83, "isotope": "101Ru", "quadrupole_coupling_size_MHz": 90.4, "highest_NQR_line_MHz": 24.6}, "Ru2": {"Vzz_1e21_V_per_m2": 2.63, "asymmetry": 1.0, "isotope": "101Ru", "quadrupole_coupling_size_MHz": 29.3, "highest_NQR_line_MHz": 7.75}, "B": {"Vzz_1e21_V_per_m2": 0.04}}}, "ground_state": {"method": "r²SCAN", "program": "dft", "energy_above_hull_meV_per_atom": 0, "magnetic_order": "none"}, "notes_on_the_results": {"notes": ["By Löwdin's projections, B's p orbital along the axis of Vzz holds 0.88 electrons, and the two across it 0.86 each on average. These counts move charge from anions to cations, so they compare only between sites with like neighbours, and to about 0.03 electron. In our tests an imbalance of under 0.2 electron followed the gradient poorly.", "At Zr, Nb, Ru1 and Ru2, a coarser mesh of k-points may change the gradient by up to a quarter, or by 0.04 × 10²¹ V/m² where it is small.", "At B the asymmetry comes out as 0.52, with Vzz at right angles to c, and 11B's coupling and highest NQR line as 0.035 and 0.018 MHz. Only Vzz is given as a value, and it shows only that the gradient is near zero, since in a metal so small a one may be mostly the k-mesh's noise.", "Where the asymmetry is near 1, Vzz's sign and axis say little."]}, "run_times": {"this_property": ["r²SCAN single point with electric field gradients, 2 runs (20 atoms): 8 s (324 k-points) and 25 s (650 k-points) on 16 vCPUs.", "r²SCAN single point (20 atoms, 324 k-points): 37 s on 16 vCPUs (Intel Xeon).", "Together these used 19 vCPU-minutes."]}}